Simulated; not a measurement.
{"formula": "La2PdO5", "space_group": "I4/m", "property": "magnetic ground state among collinear orders", "method": {"name": "r²SCAN", "program": "dft", "known_error": "On oxides and halides that come out as metals without a U in our tests, it told rightly whether a magnet has a net moment or is an antiferromagnet in 25 of 44, and gave moments to 32 of 38 that have no magnetic order. Its competing phases and elements may have used any of our builds. Put on one zero, their energies agreed within 0.13 meV per atom in nine of ten, but about one magnetic run in fifty ended in another state."}, "notes": ["The moments are spins alone, and a site's is that within a sphere whose radius is about 0.4 of its atom's shortest bond.", "A label such as O1 counts that element's sites, in the structure's order.", "Without a U, r²SCAN can turn an insulating oxide or halide with moments into a metal.", "r²SCAN can give a metal moments that are too large, or that the real one lacks, and can choose the wrong order."], "caution": "Some of these results are doubtful; see the notes after them.", "structure": {"cell": {"a": 9.039, "c": 5.902}, "sites": [["La", "8h", 0.1088, 0.3198, 0], ["Pd", "4e", 0, 0, 0.2531], ["O", "4d", 0, 0.5, 0.25], ["O", "16i", 0.0946, 0.808, 0.2372]], "relaxed_in": "r²SCAN", "starting_structure": "a calculated one from the Open Quantum Materials Database"}, "values": {"magnetic_order": "ferromagnetic", "kind_of_order_is_decided_in_this_method": true, "net_moment_μB_per_formula_unit": 2.0, "magnetisation_T": 0.19, "site_moments_μB": {"Pd": 0.66, "O1": 0.07, "O2": 0.26}, "spin_polarisation_at_fermi_level_percent": -99, "whole_band_gap_of_the_insulating_spin_eV": 2.75, "list_of_orders": [{"order": "parallel spins", "energy_meV_per_magnetic_atom": 0}, {"order": "spins opposed in none of the Pd–Pd pairs at 2.91 Å, none at 2.99 Å and half at 6.39 Å", "energy_meV_per_magnetic_atom": 12.9}, {"order": "spins opposed in none of the Pd–Pd pairs at 2.91 Å, none at 2.99 Å and 3/4 at 6.39 Å", "energy_meV_per_magnetic_atom": 17.6}, {"order": "spins opposed in none of the Pd–Pd pairs at 2.91 Å, none at 2.99 Å and all at 6.39 Å", "energy_meV_per_magnetic_atom": 22}, {"order": "spins opposed in all of the Pd–Pd pairs at 2.91 Å, none at 2.99 Å and half at 6.39 Å (0.5 μB on Pd)", "energy_meV_per_magnetic_atom": 33}]}, "ground_state": {"method": "r²SCAN", "program": "dft", "energy_above_hull_meV_per_atom": 87}, "notes_on_the_results": {"notes": ["By their coarse meshes of k-points, the list's energies can be several meV off.", "The polarisation is averaged over about 0.1 eV, and is negative since it favours the minority spin.", "This is the lowest state found from 14 collinear starts. The list's distances and energies, per Pd, are from rougher runs with fewer k-points, on the structure relaxed from parallel spins. With the full k-points, and relaxed only where that promised a gain, the best other state lies 12.8 meV per Pd higher. The list leaves out further states, from +118 up.", "The Pd ions lie on a symmetry axis and, by a rough count from the net moment, may have their d level partly filled. Uniform strains that split it led to no clearly lower state, but no run started from a Jahn–Teller distortion that alternates from ion to ion. So r²SCAN could have missed a gap that needs such a distortion, or an order of the orbitals or charges.", "It is a half-metal, with its gap in the majority spin."]}}